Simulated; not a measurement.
{"formula": "HfPtCu", "space_group": "Cmcm", "property": "optical response and colour of a metal", "method": {"name": "r²SCAN", "program": "dft", "known_error": "In our tests on 21 metals, its reflectance near 633 nm missed the measured one by 4 percentage points in the median, but by 19 to 28 in copper, TiN and AuAl₂, and in an earlier test by 38 in VN."}, "notes": ["The spectrum is that of independent particles, without local fields or spin–orbit coupling. The free electrons' damping isn't calculated, but taken as 0.1 eV. The transitions between bands are smeared by 0.1 eV, and their lifetimes, which would smooth peaks and dips, are left out.", "A reflectance is a flat surface's at normal incidence, and the colour is that of its mirror reflection in daylight. They and ε are means over polarisations. The film is free-standing and has that mean ε, and the sunlight is AM1.5G. The sphere is far smaller than the wavelength, and a value for a range is a mean over photon energy. The dip is the lowest clear local minimum from 390 to 750 nm, and its place is only rough.", "r²SCAN puts the filled d bands of Cu too high, so any transitions from them begin too low, in a true metal by some tenths of an eV.", "The lowest plasmon is taken as the first energy at which ε₁ rises through zero with an ε₂ under 2, or under 5 if that zero is sharp. The strongest peak of energy loss can lie far higher. Over 8 eV ε₁ often grazes zero, so the plasmon can be many eV wide, and another zero could have counted. Its energy hasn't been tested against measurement."], "caution": "The crystal's structure or ground state is in some doubt; see the notes after the results.", "values": {"unscreened_plasma_energy_of_free_electrons_eV": 4.81, "least_unscreened_plasma_energy_over_polarisations_eV": 3.25, "polarisation_of_plasmon_and_onset": "along a", "lowest_plasmon_eV": 14.79, "interband_onset_eV": null, "reflectance_percent": {"450 nm": 39, "550 nm": 46, "633 nm": 51, "650 nm": 53}, "permittivity_at_633_nm": {"ε1": -2.9, "ε2": 14}, "dip_in_reflectance": {"wavelength_nm": 490, "reflectance_percent": 39}, "interband_ε2": {"0.5 eV": 36, "0.75 eV": 32, "1 eV": 32, "1.25 eV": 27, "1.5 eV": 25, "2 eV": 13, "3 eV": 11, "5 eV": 8.3}, "plasmonic_quality_−ε1/ε2_at_633_nm": 0.21, "colour_CIELAB": {"L*": 73, "a*": 4, "b*": 8, "C*": 9}, "sunlight_absorbed_by_an_opaque_piece_percent": 43, "daylight_through_a_10_nm_film_percent": 36, "width_of_hyperbolic_range_eV": 0.0, "absorption_of_a_small_sphere_in_water_um2_per_um3": {"400 to 700 nm": 19, "700 to 1350 nm": 5.6}, "mean_interband_ε2_from_800_to_2500_nm": 30}, "structure": {"cell": {"a": 4.276, "b": 9.009, "c": 5.117}, "sites": [["Hf", "4c", 0, 0.2883, 0.25], ["Pt", "4c", 0, 0.603, 0.25], ["Cu", "4a", 0, 0, 0]], "relaxed_in": "r²SCAN", "starting_structure": "a guess, made by putting other elements into another crystal's structure, and relaxing or resizing it with learned potentials"}, "ground_state": {"method": "r²SCAN", "program": "dft", "energy_above_hull_meV_per_atom": 0, "magnetic_order": "none"}, "notes_on_the_results": {"notes": ["The free electrons' plasma energy is 4.81 eV (6.0 along a, 3.3 along b and 4.9 along c). The plasmon is given for light polarised along a, where the crystal conducts best. That polarisation's ε₁ first rises through zero at 2.04 eV, but with an ε₂ of 8.9 that is too damped to count as a plasmon. The lowest zero that is sharp, or has little loss, is the plasmon at 14.79 eV.", "Up to 8 eV, the mean ε₂ of the transitions between bands has local peaks of 14 at 3.6 eV and 11 at 5.9 eV. For light polarised along a, the ε₂ of the transitions between bands is already over 1 at 0.3 eV, the lowest energy that is looked at, so no onset is given. A clear window, in which it stays under 1 just above the plasmon, is looked for only where the plasmon lies under 5 eV.", "At 633 nm, by axis, ε is −1.9 + 8.4i along a, −2.3 + 15i along b and −4.5 + 17i along c. Depending on the polarisation, it reflects 45% along a, 52% along b and 57% along c, a contrast of 12 points.", "The absorption of a small sphere of it in water has no strong, clear peak between 0.5 and 5 eV, but rises to 51 μm² per μm³ by 5 eV. The sphere's plasmon needs ε₁ near −3.5 and a small ε₂.", "From 5.85 eV to 6.63 eV, ε₁ is negative for one polarisation and positive for another, and that is the widest of several such stretches. But to count as hyperbolic it has to be larger in size than ε₂ in both, and no such range is 0.05 eV wide. Within that stretch it comes nearest at 6.15 eV, where ε is 1.9 + 7.8i along a, −2.2 + 8.9i along b and −1.6 + 8.3i along c.", "The remaining notes are on the crystal's structure and ground state.", "Learned potentials relaxed some other structures of this formula and put them higher, and DFT didn't calculate them, so one may still be lower."]}, "run_times": {"this_property": ["r²SCAN single point with independent-particle optics (6 atoms, 600 k-points, 50 empty bands): 33 min on 4 vCPUs (AMD EPYC)."]}}